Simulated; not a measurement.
{"formula": "Ca3YS4", "space_group": "Cmmm", "property": "plasma frequency and Fermi velocity", "method": {"name": "r²SCAN", "program": "The DFT code and BoltzTraP2 26.3.1", "known_error": "In our tests on 28 metals, its plasma frequencies missed the measured ones by 13% in the median and were mostly too high, most of all in the magnets Fe and FeSn, at 1.7 and 2.6 times the measured."}, "notes": ["BoltzTraP2 interpolated the bands from 480 irreducible k-points. The sums over the Fermi surface are at 300 K, without spin–orbit coupling. The plasma frequency is Drude's, unscreened. All electrons are taken to have one mean free path λ, which isn't calculated. Correlations that make electrons heavier are left out."], "structure": {"cell": {"a": 7.984, "b": 11.282, "c": 3.972}, "sites": [["Ca", "2a", 0, 0, 0], ["Ca", "4f", 0.25, 0.25, 0.5], ["Y", "2b", 0.5, 0, 0], ["S", "4h", 0.2548, 0, 0.5], ["S", "4i", 0, 0.2532, 0]], "relaxed_in": "r²SCAN", "starting_structure": "a calculated one from the Alexandria database"}, "values": {"plasma_frequency_eV": 3.58, "rms_fermi_velocity_1e5_m_per_s": 6.99, "resistivity_times_mean_free_path_1e-16_ohm_m2": 27.1, "lowest_plasma_frequency_eV": 3.33, "highest_plasma_frequency_eV": 3.82, "resistivity_times_mean_free_path_along_best_axis_1e-16_ohm_m2": 24.6, "resistivity_times_mean_free_path_along_worst_axis_1e-16_ohm_m2": 31.3}, "ground_state": {"method": "r²SCAN", "program": "dft", "energy_above_hull_meV_per_atom": 15, "magnetic_order": "none"}, "notes_on_the_results": {"notes": ["The plasma frequency is 3.82 eV along c, 3.56 along a and 3.33 along b, with a root mean square of 3.58. On their own k-mesh, these sums have 0.22 states per eV and atom at the Fermi level.", "The resistivity times λ is 24.6 × 10⁻¹⁶ Ω m² along c, 26.2 along a and 31.3 along b, with a harmonic mean of 27.1."]}, "run_times": {"this_property": ["r²SCAN single point with band energies (8 atoms, 250 k-points, bands at 74 k-points): 18 s on 4 vCPUs (AMD EPYC).", "r²SCAN single point with band energies, 4 runs (8 atoms, 250 k-points): from 8 s (bands at 198 k-points) to 11 s (bands at 480 k-points) on 16 vCPUs (AMD EPYC), summing to 37 s.", "BoltzTraP2, band interpolation and Boltzmann transport, 3 runs (8 atoms, 2 bands): from 4 s (74 irreducible k-points) to 5 s (480 irreducible k-points) on 4 vCPUs (AMD EPYC), summing to 14 s.", "Together these used 12 vCPU-minutes."]}}